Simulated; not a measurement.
{"formula": "RhBO3", "space_group": "R-3c", "property": "band gap under pressure", "method": {"name": "r²SCAN, from cells of slightly less and more volume with the shape and atoms relaxed, at 0 K", "program": "dft", "known_error": "In our tests of r²SCAN on nine mostly stiff crystals without moments, the gap's dE/d ln V was on average 1.0 eV from the measured one and its dE/dP 7 meV per GPa, though a soft crystal's error per GPa can be many times that."}, "notes": ["The remaining notes are on the crystal's structure and ground state.", "In our tests on compounds of Rh, Ir, Pd, Pt or Au with oxygen or a halogen, the gap in r²SCAN was typically 30 to 50% narrower than HSE06's, which may itself be too wide."], "values": {"gap_slope_with_pressure_meV_per_GPa": 17.2, "gap_slope_with_log_volume_eV": -3.78, "least_direct_gap_slope_with_log_volume_eV": -4.34, "hydrostatic_bulk_modulus_GPa": 220}, "structure": {"cell": {"a": 4.651, "c": 14.433}, "sites": [["Rh", "6b", 0, 0, 0], ["B", "6a", 0, 0, 0.25], ["O", "18e", 0.295, 0, 0.25]], "relaxed_in": "r²SCAN", "starting_structure": "a calculated one from the Materials Cloud three-dimensional crystals database, as copied in the data set Massive Atomic Diversity"}, "ground_state": {"method": "r²SCAN", "program": "dft", "energy_above_hull_meV_per_atom": 0, "band_gap_eV": 1.58, "magnetic_order": "none"}, "notes_on_the_results": {"notes": ["With 2% less and more volume (steps of 0.02 in ln V), and the shape and atoms relaxed, the pressure changes by +4.58 and −4.20 GPa, which is a bulk modulus of 220 GPa. Each 1% of volume changes a by 0.18% and c by 0.63%.", "The r²SCAN gap changes by +77 meV when squeezed and by −75 meV when stretched, so dE/d ln V is −3.78 eV and dE/dP is 17.2 meV per GPa.", "The least direct gap changes by +88 meV when squeezed and by −85 meV when stretched, so its dE/d ln V is −4.34 eV and its dE/dP is 19.8 meV per GPa."]}, "run_times": {"this_property": ["r²SCAN relaxation in a fixed cell, 5 runs (10 atoms, 448 k-points): from 5 s (2 steps) to 10 s (3 steps) on 16 vCPUs, summing to 37 s.", "r²SCAN single point with band energies, 3 runs (10 atoms, 100 k-points, bands at 30 k-points): 5 to 6 s each on 4 vCPUs (Intel Xeon), summing to 17 s.", "Together these used 11 vCPU-minutes."]}}